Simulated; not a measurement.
{"formula": "SrLa4Si3O13", "space_group": "P6_3", "property": "refractive index and optical absorption", "method": {"name": "r²SCAN by independent particles, moved to HSE06's gap, without excitons, local fields, phonons or spin–orbit coupling", "program": "dft", "known_error": "In our tests on 54 crystals with direct gaps over 1.2 eV, it missed the refractive index measured below the gap by 3% on average, while Abbe numbers were about a quarter too high, and absorption near the edge was often only half the measured."}, "notes": ["r²SCAN misplaces the f levels of La, so the transitions from or to them are unreliable.", "The onsets share the error of HSE06's gap. In our tests on 19 crystals other than halides to which it gave over 6 eV, HSE06 missed the measured gap, mostly an edge of absorption, by 0.65 eV on average, and was usually too narrow.", "The remaining notes are on the crystal's structure and ground state.", "The gap in r²SCAN is typically 20 to 30% too narrow, by our tests."], "values": {"refractive_index_at_long_wavelengths": 1.81, "electronic_permittivity": 3.29, "refractive_index_at_589_nm": 1.84, "refractive_index_at_589_nm_by_polarisation": {"across c": 1.84, "along c": 1.83}, "birefringence_at_long_wavelengths": 0.014, "birefringence_at_589_nm": 0.015, "abbe_number": 55, "onset_of_direct_absorption_at_1_per_μm_eV": 6.57, "onset_above_band_gap_eV": 0.1, "onset_of_direct_absorption_at_10_per_μm_eV": 7.04, "direct_absorption_at_589_nm_per_μm": 0, "efficiency_of_an_ideal_solar_cell_0.5_μm_thick_by_direct_absorption_percent": 0.0}, "measured": ["Measured on SrLa4(SiO4)3O (P63/m): refractive index 1.792 (single crystal, in the basal plane, Nd-doped laser crystal).", "Measured on SrLa4(SiO4)3O (P63/m): refractive index 1.764 (single crystal, along c, Nd-doped laser crystal)."], "structure": {"cell": {"a": 9.707, "c": 7.247}, "sites": [["Sr", "2b", "1/3", "2/3", -0.0014], ["La", "2b", "1/3", "2/3", 0.4984], ["La", "6c", 0.0127, 0.2449, 0.7509], ["Si", "6c", 0.03, 0.4003, 0.2489], ["O", "2a", 0, 0, 0.2582], ["O", "6c", 0.0886, 0.3383, 0.0719], ["O", "6c", 0.0898, 0.3449, 0.4314], ["O", "6c", 0.1228, 0.5939, 0.2538], ["O", "6c", 0.1618, 0.6784, 0.7435]], "relaxed_in": "r²SCAN", "starting_structure": "a calculated one from the Materials Project"}, "ground_state": {"method": "r²SCAN", "program": "dft", "energy_above_hull_meV_per_atom": 0, "magnetic_order": "none"}, "notes_on_the_results": {"notes": ["Every transition is moved up by 1.28 eV, which makes the least direct gap 6.47 eV, as in HSE06. That is also its band gap.", "The transition across r²SCAN's least direct gap, at Γ, is weak: its Kane energy 2|p|²/m is 0.13 eV, as a mean over polarisations (0.00 across c and 0.40 along c). The first transition at that point whose mean Kane energy is 1 eV or more lies 0.89 eV higher.", "Some polarisation reaches 1 per μm at 6.52 eV, and at 6.88 eV all of them do, a spread of 0.36 eV. By axis, it is first reached at 6.88 eV across c and 6.52 eV along c.", "Up to 13 eV, the mean ε₂, smoothed by 0.1 eV, has peaks of 2.5 at 7.5 eV and 4.9 at 10.1 eV."]}, "run_times": {"this_property": ["HSE06 single point with band energies (42 atoms, 12 k-points, bands at 4 k-points): 66 s on 16 vCPUs (AMD EPYC).", "r²SCAN single point with independent-particle optics (42 atoms, 36 k-points, 232 empty bands, k·p interpolation between the k-points): 87 s on one H100 GPU.", "r²SCAN single point with independent-particle optics (42 atoms, 36 k-points, 1 k-point for the optics, 185 empty bands): 7.4 min on 4 vCPUs (AMD EPYC 7R43).", "Together these used 47 vCPU-minutes and 87 s of an H100."]}}